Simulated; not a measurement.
{"formula": "Cs2KCeBr6", "space_group": "Fm-3m", "property": "relaxed structure and formation energy", "method": {"name": "r²SCAN+U (U = 1 eV on Ce)", "program": "dft", "known_error": "On oxides and halides of Ce and uranium in our tests, it missed measured formation enthalpies by 0.04 eV per atom on average."}, "notes": ["A learned potential took the relaxation's first steps, and DFT finished it. No distortion of lower symmetry was looked for, except any that an order of spins or orbitals brings, so the crystal may be unstable against one.", "The hull is built from a list of measured and predicted phases of these elements, in the same method. Most of those were relaxed by a learned potential and then loosely by DFT, which in a few left the potential's cell as it was.", "The energies of the metals with a U, and of O₂, F₂ and Cl₂, each have a shift that is fitted to measured formation enthalpies.", "The formation energy is relative to bcc Cs, bcc K, Ce's fitted energy and solid Br₂.", "Our list of phases has no other structure of this formula, so none was compared.", "The relaxed crystal is itself among the listed phases, one from the Materials Project.", "The electrons with a U may settle in several states, and this is the lowest that a search found in this cell. The moment on Ce is the spin alone, without the orbital moment, which opposes the spin and is usually larger.", "In our tests on UO₂, CeO₂ and CeF₃, the gap in r²SCAN+U was about 1 to 3 eV too narrow (against the measured gaps in Chen and Kaltsoyannis, J. Phys. Chem. C 126, 11426, 2022; Lukens et al., Chemical Science, 2023; and Itoh et al., Journal of Luminescence, 2009).", "r²SCAN+U can choose the wrong magnetic order, or give one to a crystal that really has none."], "caution": "Some of these results are doubtful; see the notes after them.", "values": {"formation_energy_eV_per_atom": -2.13, "energy_above_hull_meV_per_atom": 27, "band_gap_eV": 2.14, "gap_is_direct": true, "least_direct_gap_eV": 2.14, "density_g_per_cm3": 3.55, "volume_Å3_per_atom": 43.24, "magnetic_order": "ferromagnetic", "kind_of_order_is_decided_in_this_method": false, "net_moment_μB_per_formula_unit": 1.0, "dimensions_of_bonding": 3, "is_polar": false, "nearest_neighbours_Å": {"Ce–Br": 2.89, "K–Br": 3.11, "Cs–Br": 4.25}, "neighbours": {"Cs": "12 Br at 4.25 Å [CsBr₁₂ cuboctahedron]", "K": "6 Br at 3.11 Å [KBr₆ octahedron]", "Ce": "6 Br at 2.89 Å [CeBr₆ octahedron]", "Br": "1 Ce at 2.89 Å, 1 K at 3.11 Å and 4 Cs at 4.25 Å"}, "lowest_mixture_of_other_formulas": [{"formula": "Cs3CeBr6", "space_group": "P2_1/c", "share_of_atoms": 0.667, "formation_energy_eV_per_atom": -2.173, "structure_is_by_analogy": true}, {"formula": "K2CeBr5", "space_group": "Pnma", "share_of_atoms": 0.267, "formation_energy_eV_per_atom": -2.16, "structure_is_from": "the Materials Project"}, {"formula": "KBr", "space_group": "Fm-3m", "share_of_atoms": 0.067, "formation_energy_eV_per_atom": -1.988, "structure_is_from": "the Materials Project"}], "energy_above_that_mixture_meV_per_atom": 27}, "structure": {"cell": {"a": 12.003}, "sites": [["Cs", "8c", 0.25, 0.25, 0.25], ["K", "4a", 0, 0, 0], ["Ce", "4b", 0.5, 0.5, 0.5], ["Br", "24e", 0.2591, 0, 0]], "relaxed_in": "r²SCAN+U (U = 1 eV on Ce)", "before_relaxation": {"source": "a calculated one from the Materials Project", "space_group": "Fm-3m", "cell": {"a": 11.996}, "sites": [["Cs", "8c", 0.25, 0.25, 0.25], ["K", "4a", 0, 0, 0], ["Ce", "4b", 0.5, 0.5, 0.5], ["Br", "24e", 0.2593, 0, 0]]}}, "notes_on_the_results": {"notes": ["The magnetic order is undecided, since the lowest states are too close to rank with confidence. The spins lie 8.5 Å or more apart and hardly couple, so they would be paramagnetic at all but the lowest temperatures.", "Occupations of the f shells' natural orbitals, out of 1 for each spin, with U = 1 eV on Ce: Ce, majority 1.00, 0.03 × 3, 0.01 × 3 and minority 0.02 × 3, 0.01 × 3, 0.00.", "The band gap is direct, at L. Both edges of the gap belong to the majority spin. The valence bands are as high at W, to within 0.01 eV."]}, "run_times": {"relaxation_and_ground_state": ["r²SCAN+U single point, 9 runs: from 11 s (10 atoms, 16 k-points, light settings) to 64 s (20 atoms, 8 k-points, spin-polarised, light settings) on 4 vCPUs (Intel Xeon), summing to 4.5 min.", "r²SCAN+U search for the lowest filling of the orbitals, 2 runs (10 atoms, 2×2×2 k-mesh, spin-polarised, light settings): 15 to 19 s each on 4 vCPUs (Intel Xeon).", "r²SCAN+U relaxation (10 atoms, 3×3×3 k-mesh, spin-polarised, 6 steps): 93 s on 4 vCPUs (Intel Xeon).", "r²SCAN+U relaxation, 3 runs (spin-polarised, 2 steps): from 27 s (10 atoms, 5×5×5 k-mesh) to 52 s (20 atoms, 64 k-points) on 16 vCPUs (Intel Xeon), summing to 1.8 min.", "r²SCAN+U single point with band energies, 2 runs (10 atoms, 128 k-points, spin-polarised): 18 s (bands at 22 k-points) and 26 s (bands at 21 k-points) on 16 vCPUs (Intel Xeon).", "Together these used 66 vCPU-minutes."]}}